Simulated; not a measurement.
{"formula": "RuSe2", "space_group": "C2/m", "property": "orbital make-up of the electronic states", "method": {"name": "r²SCAN+rVV10, with Löwdin's projections of the states", "program": "our DFT code", "known_error": "In our tests on 61 crystals, our DFT code and VASP agreed within 0.05 eV on a centre and 1 point on a share nine times in ten, but another choice of orbitals often changes a share by 10 to 60% of itself, and typically moves a centre by 0.1 eV, or by 0.3 for an early metal's d and 0.7 for a metal's p."}, "notes": ["Our DFT code projects the states on free atoms' orbitals, made orthogonal by Löwdin's method, and our own script averages over energy, so counts and shares are approximate.", "A shell's centre is the mean energy of the middle 80% of its filled states, over all its element's atoms, and its marks are the means around their 10% and 90% points. Its count includes its share of the bonds, so a formally empty shell has one too.", "Energies are from the Fermi level, and states are counted down to −12 eV, or −17 for Se 4p. A shell may have gaps between its marks, so its centre is a mean and needn't be a level. Weight in a distant band can pull a mark far out, and the centre too.", "Densities of states are of both spins, and are converged to about 5%, except beside narrow peaks and in dips. Those at the Fermi level are averaged over about 0.1 eV, so beside a steep edge they take in its tail.", "The rest of the states lies in shells that aren't named, such as most elements' outer s, or in no orbital, as between the atoms. Most metals' empty p shells aren't projected on, so their neighbours' counts and shares take in part of that weight.", "These states are calculated without spin–orbit coupling, which would split Se 4p."], "caution": "The crystal's structure or ground state is in some doubt; see the notes after the results.", "values": {"filled_shells": {"Ru 4d": {"electrons_per_atom": 7.0, "centre_eV": -3.25, "lower_mark_eV": -5.8, "upper_mark_eV": -1.1}, "Se 4p": {"electrons_per_atom": 4.2, "centre_eV": -4.05, "lower_mark_eV": -6.3, "upper_mark_eV": -1.5}}, "states_at_the_fermi_level_per_eV_per_atom": 0.042, "mean_states_per_eV_per_atom_in_ranges_from_the_fermi_level": {"−1.5 to 0 eV": 0.43, "−0.3 to 0 eV": 0.091, "0 to 0.3 eV": 0.2, "0 to 1.5 eV": 0.67}, "shares_at_the_fermi_level_percent": {"Se 4p": 59, "Ru 4d": 40, "the rest": 1}, "states_at_the_fermi_level_per_eV_per_atom_of_its_element": {"Ru 4d": 0.051, "Se 4p": 0.037}}, "structure": {"cell": {"a": 11.501, "b": 7.142, "c": 8.058, "beta": 133.6}, "sites": [["Ru", "4g", 0, 0.2289, 0], ["Ru", "4i", 0.1979, 0, 0.974], ["Se", "4i", 0.0846, 0, 0.2974], ["Se", "4i", 0.5007, 0, 0.2007], ["Se", "8j", 0.2073, 0.2411, 0.7564]], "relaxed_in": "r²SCAN+rVV10", "starting_structure": "a calculated one from the Alexandria database"}, "ground_state": {"method": "r²SCAN+rVV10", "program": "our DFT code", "energy_above_hull_meV_per_atom": 154, "magnetic_order": "none"}, "notes_on_the_results": {"notes": ["Within 1.5 eV of the Fermi level the density of states, per eV and atom and averaged over about 0.1 eV, is highest (1.21) at +0.55 eV. It stays above half of that from +0.28 to +0.93 eV. Within 1.5 eV of the Fermi level it is lowest (0.037) at −0.05 eV.", "The remaining notes are on the crystal's structure and ground state.", "The crystal lies 154 meV per atom above another structure of this formula, a measured one (COD 9014395) in space group Pa-3.", "The ground state's bands, in r²SCAN+rVV10, touch or overlap only slightly, and that functional can close a real gap."]}, "run_times": {"this_property": ["Our DFT code, r²SCAN+rVV10 single point with density of states (12 atoms, 7×7×7 k-mesh, 12×12×12 k-mesh for the density of states): 1.9 min on 16 vCPUs (Intel Xeon)."]}}